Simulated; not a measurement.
{"formula": "BaUCuAs3", "space_group": "Cmcm", "property": "effective masses", "method": {"name": "r²SCAN+rVV10 without spin–orbit coupling or phonons, as the bare bands' conductivity masses, averaged over each edge's carriers at 300 K", "program": "The DFT code and BoltzTraP2 26.3.1", "known_error": "Our tests don't cover masses that fail their checks, or that are from a gap under 0.1 eV."}, "notes": ["Carrier masses, by BoltzTraP2 on the DFT code's bands in r²SCAN+rVV10 without spin–orbit coupling, whose gap is 0.07 eV. They are averaged over the carriers in all of a band edge's valleys at 300 K, with one relaxation time, and over magnetic domains. The figures in these notes are only a guide, and aren't given as values.", "In reality an actinide's 5f bands are much changed by spin–orbit coupling and by correlation, which are left out, so the figures for any edge that is made of them are only a rough guide.", "The remaining notes are on the crystal's structure and ground state.", "A partly filled 5f shell has several states in r²SCAN, and a calculation can end in one that is up to 0.1 eV per atom above the lowest, with another gap and another ranking of the magnetic orders. In our tests, r²SCAN's volumes for metals with moments on uranium ran from 4% too small to 7% too large.", "r²SCAN+rVV10 can choose the wrong magnetic order, or give one to a crystal that really has none."], "caution": "Some of these results are doubtful; see the notes after them.", "values": {"electron_mass_mₑ": null, "hole_mass_mₑ": null}, "structure": {"cell": {"a": 4.163, "b": 13.798, "c": 10.399}, "sites": [["Ba", "4c", 0, 0.2559, 0.25], ["U", "4a", 0, 0, 0], ["Cu", "4c", 0, 0.5332, 0.25], ["As", "4c", 0, 0.9385, 0.25], ["As", "8f", 0, 0.3732, 0.5535]], "relaxed_in": "r²SCAN+rVV10", "starting_structure": "a calculated one from the Alexandria database"}, "ground_state": {"method": "r²SCAN+rVV10", "program": "dft", "energy_above_hull_meV_per_atom": 40, "magnetic_order": "antiferromagnetic"}, "notes_on_the_results": {"notes": ["Electrons: 2.02 mₑ along c, 3.42 along a and 14.3 along b, with a harmonic mean of 3.50. Their density-of-states mass, with all bands and valleys, is 5.18 mₑ. At the edge's own wavevector, the next band of its spin lies 0.09 eV higher. Among the states within 0.1 eV of the edge, that vertical distance falls to zero.", "Holes: 0.42 mₑ along c, 0.52 along a and 0.55 along b, with a harmonic mean of 0.49. Their density-of-states mass, with all bands and valleys, is 0.40 mₑ. At the edge's own wavevector, the next band of its spin lies 0.53 eV lower. Among the states within 0.1 eV of the edge, that vertical distance falls to about 0.37 eV.", "The magnetic cell is twice as large as the crystal's primitive cell. That folds the bands, so the next band can be the same one, brought from another wavevector.", "With a gap under 0.1 eV the masses are unsure, since a slight error in the levels could close it, or change a light mass greatly.", "The remaining notes are on the crystal's structure and ground state.", "The ground state's moments on uranium are the spins alone, without the orbital moments that spin–orbit coupling brings. The real moments on uranium, and their order, may be quite different, and in many such metals they vanish.", "Only some starts reach its moments, and DFT often gives such a metal moments that the real one lacks, so this one's may not be real.", "In r²SCAN+rVV10, a gap as narrow as this crystal's is often half the real one, or less.", "Spin–orbit coupling takes the ground state's largest spin moment from 0.70 to 0.31 μB."]}, "run_times": {"this_property": ["r²SCAN+rVV10 single point with band energies, 7 runs (24 atoms, 72 k-points, spin-polarised): from 49 s (bands at 1 k-point) to 6.4 min (bands at 320 k-points) on 16 vCPUs, summing to 21 min.", "BoltzTraP2, band interpolation and Boltzmann transport (24 atoms, 22 bands, 531 irreducible k-points): 24 s on 4 vCPUs (Intel Xeon).", "Together these used 5.6 vCPU-hours."]}}